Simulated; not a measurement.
{"formula": "Al2Ge2O7", "space_group": "C2/c", "property": "a calculation that gave no result", "of": {"calculation": "a search for hops in a learned potential", "settings": {"ion": "Al", "by": "interstitial"}}, "method": {"name": "a search for hops in a learned potential, for the crystal as relaxed in r²SCAN", "program": "UPET 0.3.1, and the DFT code"}, "notes": ["The remaining notes are on the crystal's structure and ground state.", "The gap in r²SCAN is typically 20 to 30% too narrow, by our tests."], "structure": {"cell": {"a": 7.159, "b": 7.742, "c": 9.716, "beta": 110.5}, "sites": [["Al", "8f", 0.1706, 0.0769, 0.4788], ["Ge", "8f", 0.2406, 0.2518, 0.7945], ["O", "4e", 0, 0.6657, 0.25], ["O", "8f", 0.1008, 0.0831, 0.1026], ["O", "8f", 0.2111, 0.2723, 0.3714], ["O", "8f", 0.2135, 0.4314, 0.1016]], "relaxed_in": "r²SCAN", "starting_structure": "a measured one from the Crystallography Open Database"}, "ground_state": {"method": "r²SCAN", "program": "dft", "energy_above_hull_meV_per_atom": 28, "magnetic_order": "none"}, "notes_on_the_results": {"notes": ["No barrier is given for interstitial Al in all three directions, since the search in the learned potential failed to reach the saddle of a hop that may decide the barrier, and a second search, in PET-OMat, gave no sound path either. So DFT had no sound path to calculate. The search ran in the learned potential PET-MAD, in a supercell of 88 atoms that repeats every 9.8 Å, with the crystal's lattice held. The interstitial and its saddles were then relaxed again in a cell of 264 atoms (13.9 Å), whose energies are given. The potential has no notion of charge. The interstitial can rest in several forms. Form A is at (0.48, 0.01, 0.61), with 4 O at 1.74 to 1.86 Å and 1 Al at 2.52 Å. Form B, which is 0.05 eV lower, is a pair of Al atoms 3.33 Å apart that share one Al site. Form C, which is 0.17 eV higher, is at (0.46, 0.06, 0.79), with 4 O at 1.76 to 1.86 Å and 3 Ge at 2.63 to 3.02 Å. Form D, which is 0.32 eV higher, is at (0.52, 0.14, 0.05), with 5 O at 1.77 to 2.05 Å and 3 Al at 2.65 to 3.03 Å. Energies are counted from the interstitial's lowest form. The interstitial's lowest hops are one from form A to form C, of 0.98 Å, with its saddle at 0.33 eV; one from form C to form C, of 1.12 Å along [1 0 −1], at 0.42 eV; one from form A to form D, of 1.34 Å, at 0.55 eV; one from form B to form D, of 1.59 Å, at 0.83 eV; one from form B to form A, of 2.15 Å, at 0.84 eV. Of 20 candidate hops, 12 were followed to a saddle. As the potential relaxes them, without DFT, the hops that it followed to a saddle cross the crystal in all three directions at 1.14 eV, which is at best an upper limit. That figure doesn't count as a value. Halfway along, and roughly relaxed by the potential in the smaller cell, one hop whose saddle wasn't reached lies at 1.55 eV. The search broke down there, so that is no result. Its band had its highest image at 1.52 eV when given up, which is no result either. The search was then repeated with PET-OMat as the potential. Halfway along, and roughly relaxed by the potential in the smaller cell, 3 hops whose saddles weren't reached lie at 0.39 eV, 1.96 eV and 4.07 eV. The search broke down there, so that is no result. Their bands had their highest images at 17.11 eV, 27.79 eV and 44.99 eV when given up, which is no result either. Every barrier, place, length and energy here, but the perfect crystal's, comes from structures that the learned potential relaxed and DFT didn't. Fixed settings of the search for hops, unless a run says otherwise: BFGS relaxes the defect's forms to 0.015 eV/Å or for 150 steps, whichever comes first. Each hop is first relaxed halfway along, in up to 5 of the roomiest ways past the atoms in between. Only hops that may bear on a barrier, and a few more, get a band, by one of those ways. Another way gets one only if its middle lies below that band's top, so a lower way can be missed. A band starts with 5 to 9 images between its ends, and has springs of 1 eV/Å² and the improved tangent. FIRE moves it to 0.3 eV/Å or for 25 steps, and then, with its top image climbing and looser limits for the others, to 0.04 eV/Å or for 80 steps. A band that passes a resting place is split there. A top image that hasn't settled is then moved on its own, by BFGS. A hop is given up if its ends relax to other places, if over 0.12 eV/Å is left on its top image, or if an atom jumps over 2.2 Å between images. In a larger cell BFGS relaxes each form and saddle to 0.01 eV/Å or for 110 steps, with a saddle kept from moving along its band. Any band still running 120 minutes into the search is stopped, and so is any relaxation at 180 minutes. In the supercell the potential has 0.92 eV for the saddle that limits its own easiest path, and on the same structures, with no atom moved, a second potential, PET-OMat, has 1.00 eV."]}, "run_times": {"this_calculation": ["The learned potential PET-MAD, relaxations and nudged elastic bands for an interstitial's hops, then single points of the smaller cell in PET-OMat (89 atoms, at least 12 paths, minima and saddles relaxed again with 265 atoms): 55 min on 16 vCPUs (AMD EPYC).", "The learned potential PET-OMat, relaxations and nudged elastic bands for an interstitial's hops, then single points of the smaller cell in PET-MAD (89 atoms, at least 1 path, minima and saddles relaxed again with 265 atoms): 2.0 h on 16 vCPUs (AMD EPYC).", "Together these used 47 vCPU-hours."]}}